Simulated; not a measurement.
{"formula": "Sc5Mg4Pt4", "space_group": "I4/m", "property": "plasma frequency and Fermi velocity", "method": {"name": "r²SCAN", "program": "The DFT code and BoltzTraP2 26.3.1", "known_error": "In our tests on 28 metals, its plasma frequencies missed the measured ones by 13% in the median and were mostly too high, most of all in the magnets Fe and FeSn, at 1.7 and 2.6 times the measured."}, "notes": ["BoltzTraP2 interpolated the bands from 860 irreducible k-points. The sums over the Fermi surface are at 300 K, without spin–orbit coupling. The plasma frequency is Drude's, unscreened. All electrons are taken to have one mean free path λ, which isn't calculated. Correlations that make electrons heavier are left out."], "values": {"plasma_frequency_eV": 2.61, "rms_fermi_velocity_1e5_m_per_s": 2.57, "resistivity_times_mean_free_path_1e-16_ohm_m2": 20.2, "lowest_plasma_frequency_eV": 2.35, "highest_plasma_frequency_eV": 3.07, "resistivity_times_mean_free_path_along_best_axis_1e-16_ohm_m2": 15.3, "resistivity_times_mean_free_path_along_worst_axis_1e-16_ohm_m2": 24.0}, "structure": {"cell": {"a": 10.644, "c": 4.448}, "sites": [["Sc", "2a", 0, 0, 0], ["Sc", "8h", 0.303, 0.3751, 0], ["Mg", "8h", 0.1072, 0.5964, 0], ["Pt", "8h", 0.083, 0.2397, 0]], "relaxed_in": "r²SCAN", "starting_structure": "a calculated one from the Alexandria database"}, "ground_state": {"method": "r²SCAN", "program": "dft", "energy_above_hull_meV_per_atom": 20, "magnetic_order": "none"}, "notes_on_the_results": {"notes": ["The plasma frequency is 2.35 eV in the ab plane and 3.07 along c, with a root mean square of 2.61. On their own k-mesh, these sums have 0.77 states per eV and atom at the Fermi level.", "The resistivity times λ is 24.0 × 10⁻¹⁶ Ω m² in the ab plane and 15.3 along c, with a harmonic mean of 20.2."]}, "run_times": {"this_property": ["r²SCAN single point with band energies, 7 runs (13 atoms, 180 k-points): from 10 s (bands at 53 k-points) to 36 s (bands at 860 k-points) on 16 vCPUs (AMD EPYC), summing to 2.5 min.", "BoltzTraP2, band interpolation and Boltzmann transport, 4 runs (13 atoms, 8 bands): from 3 s (53 irreducible k-points) to 5 s (860 irreducible k-points) on 4 vCPUs (AMD EPYC), summing to 14 s.", "Together these used 42 vCPU-minutes."]}}